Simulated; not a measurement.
{"formula": "Mg3Pt12Ge", "space_group": "P4/mmm", "property": "orbital make-up of the electronic states", "method": {"name": "r²SCAN, with Löwdin's projections of the states", "program": "our DFT code", "known_error": "In our tests on 61 crystals, our DFT code and VASP agreed within 0.05 eV on a centre and 1 point on a share nine times in ten, but another choice of orbitals often changes a share by 10 to 60% of itself, and typically moves a centre by 0.1 eV, or by 0.3 for an early metal's d and 0.7 for a metal's p."}, "notes": ["Our DFT code projects the states on free atoms' orbitals, made orthogonal by Löwdin's method, and our own script averages over energy, so counts and shares are approximate.", "A shell's centre is the mean energy of the middle 80% of its filled states, over all its element's atoms, and its marks are the means around their 10% and 90% points. Its count includes its share of the bonds, so a formally empty shell has one too.", "Energies are from the Fermi level, and states are counted down to −12 eV, or −17 for Ge 4s and Ge 4p. A shell may have gaps between its marks, so its centre is a mean and needn't be a level. Weight in a distant band can pull a mark far out, and the centre too.", "Densities of states are of both spins, and are converged to about 5%, except beside narrow peaks and in dips. Those at the Fermi level are averaged over about 0.1 eV, so beside a steep edge they take in its tail.", "The rest of the states lies in shells that aren't named, such as most elements' outer s, or in no orbital, as between the atoms. Most metals' empty p shells aren't projected on, so their neighbours' counts and shares take in part of that weight.", "These states are calculated without spin–orbit coupling, which would split Pt 5d."], "values": {"filled_shells": {"Pt 5d": {"electrons_per_atom": 9.0, "centre_eV": -3.37, "lower_mark_eV": -5.8, "upper_mark_eV": -1.1}, "Ge 4s": {"electrons_per_atom": 1.6, "centre_eV": -8.57, "lower_mark_eV": -11.4, "upper_mark_eV": -1.1}, "Ge 4p": {"electrons_per_atom": 2.6, "centre_eV": -5.34, "lower_mark_eV": -7.7, "upper_mark_eV": -1.7}}, "states_at_the_fermi_level_per_eV_per_atom": 0.82, "mean_states_per_eV_per_atom_in_ranges_from_the_fermi_level": {"−1.5 to 0 eV": 0.83, "−0.3 to 0 eV": 0.75, "0 to 0.3 eV": 0.69, "0 to 1.5 eV": 0.33}, "shares_at_the_fermi_level_percent": {"Pt 5d": 81, "Ge 4p": 1, "Ge 4s": 1, "the rest": 17}, "states_at_the_fermi_level_per_eV_per_atom_of_its_element": {"Pt 5d": 0.88, "Ge 4s": 0.076, "Ge 4p": 0.17}}, "structure": {"cell": {"a": 3.92, "c": 15.767}, "sites": [["Mg", "1a", 0, 0, 0], ["Mg", "2g", 0, 0, 0.2491], ["Pt", "1c", 0.5, 0.5, 0], ["Pt", "1d", 0.5, 0.5, 0.5], ["Pt", "2h", 0.5, 0.5, 0.2503], ["Pt", "4i", 0, 0.5, 0.1249], ["Pt", "4i", 0, 0.5, 0.3749], ["Ge", "1b", 0, 0, 0.5]], "relaxed_in": "r²SCAN", "starting_structure": "a calculated one from the Alexandria database"}, "ground_state": {"method": "r²SCAN", "program": "our DFT code", "energy_above_hull_meV_per_atom": 21, "magnetic_order": "none"}, "notes_on_the_results": {"notes": ["Within 1.5 eV of the Fermi level the density of states, per eV and atom and averaged over about 0.1 eV, is highest (1.69) at the lower end of that range. Within 1.5 eV of the Fermi level it is lowest (0.11) at +0.90 eV."]}, "run_times": {"this_property": ["Our DFT code, r²SCAN single point with density of states (16 atoms, 243 k-points, 1,445-point k-mesh for the density of states): 62 s on 16 vCPUs (Intel Xeon)."]}}